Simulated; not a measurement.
{"formula": "C18H16B2F8N4", "space_group": "P-1", "property": "relaxed structure and formation energy", "method": {"name": "r²SCAN+rVV10", "program": "dft", "known_error": "On molecular and organic crystals with hydrogen in our tests, none with a Hubbard U, it put 14 formation energies 0.1 eV per atom below their measured enthalpies, and made volumes 5% too small, on average. Its competing phases and elements may have used any of our builds. Put on one zero, their energies agreed within 0.13 meV per atom in nine of ten, but about one magnetic run in fifty ended in another state."}, "notes": ["DFT took every step of the relaxation. No distortion of lower symmetry was looked for, except any that an order of spins or orbitals brings, so the crystal may be unstable against one.", "The hull is built from a list of measured and predicted phases of these elements, in the same method. Most of those were relaxed by a learned potential and then loosely by DFT, which in a few left the potential's cell as it was.", "The formation energy leaves out zero-point energy, which matters with so much hydrogen.", "The cohesive energy is relative to free atoms, and not to free molecules.", "An organic compound can lie far above the hull and still keep, since its bonds change only over high barriers.", "The groups are judged by their atoms' distances, and leave out bonds to metals.", "A label such as C1 counts that element's sites, in the structure's order.", "The formation energy is relative to graphite, H₂ molecules, α-rhombohedral B, N₂ molecules and F₂ molecules.", "Our list of phases has no other structure of this formula, so none was compared.", "In a crystal of molecules, the gap in r²SCAN+rVV10 was typically 35 to 45% narrower than by G₀W₀ in our tests."], "caution": "Some of these results are doubtful; see the notes after them.", "values": {"formation_energy_eV_per_atom": -0.673, "energy_above_hull_meV_per_atom": 208, "cohesive_energy_eV_per_atom": 5.15, "band_gap_eV": 2.21, "gap_is_direct": false, "least_direct_gap_eV": 2.26, "density_g_per_cm3": 1.71, "volume_Å3_per_atom": 9.35, "magnetic_order": "none", "covalent_groups_of_non_metals_per_formula_unit": {"C18H16N4": 1, "BF4": 2}, "dimensions_of_bonding": 0, "is_polar": false, "nearest_neighbours_Å": {"C–H": 1.08, "C–N": 1.32, "B–F": 1.39}, "neighbours": {"C1, C2, C5 and C6": "1 H at 1.08 Å and 2 C at 1.37 to 1.41 Å (C–C–C 119 to 121°)", "C3, C4 and C9": "1 N at 1.32 to 1.38 Å and 2 C at 1.40 to 1.47 Å", "C7": "3 H (1 at 1.08 and 2 at 1.09 Å) and 1 N at 1.47 Å", "C8": "1 H at 1.08 Å, 1 N at 1.32 Å and 1 C at 1.41 Å (N–C–C 120°)", "H1, H2, H3, H4, H5, H6, H7 and H8": "1 C at 1.08 to 1.09 Å", "B": "4 F (1 at 1.39, 1 at 1.40 and 2 at 1.41 Å)", "N1": "3 C (1 at 1.32, 1 at 1.38 and 1 at 1.47 Å)", "N2": "2 C at 1.32 and 1.35 Å (118° apart)", "F1, F2, F3 and F4": "1 B at 1.39 to 1.41 Å"}, "lowest_mixture_of_other_formulas": [{"formula": "C", "share_of_atoms": 0.365}, {"formula": "BNH3F3", "space_group": "Pbca", "share_of_atoms": 0.333, "formation_energy_eV_per_atom": -1.88, "structure_is_from": "the Materials Project"}, {"formula": "NH4F", "space_group": "P-43m", "share_of_atoms": 0.25, "formation_energy_eV_per_atom": -0.962, "structure_is_from": "our own calculations"}, {"formula": "CH4", "space_group": "I-43m", "share_of_atoms": 0.052, "formation_energy_eV_per_atom": -0.258, "structure_is_from": "the Materials Project"}], "energy_above_that_mixture_meV_per_atom": 208}, "measured": ["The calculation began from the structure of COD 1542547 (Leblanc et al., Chem. Sci., 2016, doi:10.1039/C5SC04904K).", "Measured: volume 10.11 Å³/atom (180 K, diffraction)."], "structure": {"cell": {"a": 7.659, "b": 7.546, "c": 8.78, "alpha": 63.16, "beta": 83.04, "gamma": 84.67}, "sites": [["C", "2i", -0.0009, 0.2284, 0.0133], ["C", "2i", 0.0719, 0.5412, 0.684], ["C", "2i", 0.0958, 0.4698, 0.2303], ["C", "2i", 0.1344, 0.6257, 0.0624], ["C", "2i", 0.163, 0.2392, 0.9273], ["C", "2i", 0.1995, 0.3976, 0.7634], ["C", "2i", 0.2024, 0.1791, 0.4799], ["C", "2i", 0.3843, 0.3417, 0.2151], ["C", "2i", 0.4136, 0.4963, 0.0478], ["H", "2i", 0.0319, 0.8906, 0.8603], ["H", "2i", 0.1027, 0.6614, 0.5585], ["H", "2i", 0.1175, 0.0689, 0.484], ["H", "2i", 0.141, 0.249, 0.5585], ["H", "2i", 0.2656, 0.1272, 0.985], ["H", "2i", 0.3303, 0.4079, 0.6979], ["H", "2i", 0.3292, 0.1104, 0.5224], ["H", "2i", 0.4858, 0.2317, 0.2767], ["B", "2i", 0.3585, 0.8201, 0.3315], ["N", "2i", 0.2297, 0.3325, 0.3022], ["N", "2i", 0.2928, 0.6363, 0.9744], ["F", "2i", 0.1835, 0.896, 0.3024], ["F", "2i", 0.396, 0.8091, 0.4887], ["F", "2i", 0.3731, 0.6292, 0.3416], ["F", "2i", 0.4745, 0.9453, 0.2]], "relaxed_in": "r²SCAN+rVV10", "before_relaxation": {"source": "a measured one from the Crystallography Open Database", "space_group": "P-1", "cell": {"a": 7.547, "b": 7.886, "c": 8.992, "alpha": 66, "beta": 85.31, "gamma": 83.51}, "sites": [["C", "2i", 0.006, 0.2269, 0.0114], ["C", "2i", 0.0693, 0.5139, 0.7039], ["C", "2i", 0.0979, 0.4891, 0.2151], ["C", "2i", 0.1315, 0.6312, 0.0598], ["C", "2i", 0.1676, 0.2308, 0.9302], ["C", "2i", 0.1992, 0.3751, 0.7776], ["C", "2i", 0.2115, 0.207, 0.4468], ["C", "2i", 0.3895, 0.3579, 0.2017], ["C", "2i", 0.4141, 0.5002, 0.0455], ["H", "2i", 0.019, 0.869, 0.886], ["H", "2i", 0.092, 0.613, 0.604], ["H", "2i", 0.117, 0.13, 0.445], ["H", "2i", 0.181, 0.266, 0.52], ["H", "2i", 0.25, 0.137, 0.98], ["H", "2i", 0.313, 0.371, 0.724], ["H", "2i", 0.324, 0.139, 0.473], ["H", "2i", 0.472, 0.273, 0.249], ["B", "2i", 0.3342, 0.8164, 0.3474], ["N", "2i", 0.2361, 0.3542, 0.2822], ["N", "2i", 0.2895, 0.6348, 0.9765], ["F", "2i", 0.1548, 0.8748, 0.3238], ["F", "2i", 0.3694, 0.7879, 0.5058], ["F", "2i", 0.3702, 0.6509, 0.3311], ["F", "2i", 0.4378, 0.9497, 0.2421]]}}, "notes_on_the_results": {"notes": ["The crystal's relaxation moved far from the starting structure.", "Its volume ends 7% smaller than in the measured structure from which it began. The calculation leaves out thermal and zero-point expansion.", "The strongest bonds, judged by their lengths, form separate C₁₈H₁₆N₄ and BF₄ groups, and the shortest contact between those is H–H at 2.09 Å. That joins two of one kind of part, and not parts of different kinds. Between atoms other than H it is N–F at 2.75 Å.", "The NH₄F in the mixture lies 11 meV per atom below a measured form, which is in space group P6_3mc (COD 2107259).", "No moments survive from a start with parallel spins.", "The band gap is indirect, from the zone-boundary point k = (0.5, 0, 0) to the zone-boundary point k = (0.5, 0.5, 0.5). The least direct gap lies at the zone-boundary point k = (0.5, 0, 0). Here k is in the reciprocal axes of the conventional cell."]}, "run_times": {"relaxation_and_ground_state": ["The learned potential PET-MAD, first guess at the structure, which DFT may not use (48 atoms): 27 s on 4 vCPUs (AMD EPYC).", "r²SCAN+rVV10 single point, 2 runs (48 atoms, 3×3×3 k-mesh, spin-polarised): 14 to 16 s each on 16 vCPUs.", "r²SCAN+rVV10 relaxation, 7 runs (48 atoms): from 7 s (18 k-points, 2 steps) to 42 s (3×3×3 k-mesh, 14 steps) on 16 vCPUs, summing to 2.9 min.", "r²SCAN+rVV10 single point with band energies, 2 runs (48 atoms, 3×3×3 k-mesh): 17 s (bands at 59 k-points) and 22 s (bands at 106 k-points) on 16 vCPUs.", "Together these used 67 vCPU-minutes."]}}